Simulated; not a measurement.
{"formula": "ZnTe", "space_group": "P6_3mc", "property": "point defect", "of": {"defect": "Li on Zn's site", "site": ["Zn", "2b", "1/3", "2/3", 0.3752]}, "method": {"name": "HSE06 supercell at one k-point, with the atoms held where r²SCAN+rVV10 left them after a search in PBEsol, and corrected for its size", "program": "VASP 6.6.1, with our DFT code for the band gap and the permittivities, and pydefect 0.10.1 for the correction"}, "notes": ["Only the nearest neighbours are listed, so longer bonds may be left out.", "The remaining notes are on the crystal's structure and ground state.", "A crystal with this formula and space group has been made, but this one began from another, predicted structure, and needn't have the same arrangement of atoms.", "The gap in r²SCAN+rVV10 is typically 20 to 30% too narrow, by our tests.", "With spin–orbit coupling a gap in r²SCAN+rVV10 is usually too narrow, so it needn't be nearer the real one than the gap without."], "caution": "Some of these results are doubtful; see the notes after them.", "structure": {"cell": {"a": 4.297, "c": 28.127}, "sites": [["Zn", "2a", 0, 0, 0], ["Zn", "2b", "1/3", "2/3", 0.1248], ["Zn", "2b", "1/3", "2/3", 0.3752], ["Zn", "2b", "1/3", "2/3", 0.7499], ["Te", "2a", 0, 0, 0.0936], ["Te", "2b", "1/3", "2/3", 0.2184], ["Te", "2b", "1/3", "2/3", 0.4687], ["Te", "2b", "1/3", "2/3", 0.8438]], "relaxed_in": "r²SCAN+rVV10", "starting_structure": "a guess, made by putting other elements into another crystal's structure, and relaxing or resizing it with learned potentials"}, "values": {"host_band_gap_eV": 2.33, "stable_charges": [0, -1], "transition_levels": [{"charges": "0/-1", "above_valence_band_eV": null, "below_conduction_band_eV": null}]}, "ground_state": {"method": "r²SCAN+rVV10", "program": "our DFT code", "energy_above_hull_meV_per_atom": 0, "magnetic_order": "none"}, "notes_on_the_results": {"notes": ["Charges from +1 to −1 were calculated, in a supercell of 112 atoms whose images lie 11.4 Å apart. There, at one mean-value k-point, away from Γ, VASP relaxed ten defect structures with PBEsol, and then, with r²SCAN+rVV10, the best at each charge that the defect held. A relaxation stops, often at its first step in the second functional, once it is predicted to gain under 4 meV more in the first or 8 meV in the second, and that gain is counted. One that runs out of steps may have up to 50 meV left. The size correction (after Kumagai and Oba) uses a static permittivity of 10.2 to 10.3 by axis. Of three sites it is on the one that is lowest at a charge of −1, by 0.00 and 0.01 eV in PBEsol. Its other charges were started only there, and on another site its levels may differ. Of the four sites that Zn has, only three were calculated.", "VASP then ran HSE06 on three of the defect's structures and on the perfect cell, with the atoms held. Those are the states that were stable in r²SCAN or might become so, and the hybrid hasn't tested any other charge. The valence-band top is the perfect cell's highest level, moved by r²SCAN's step from its k-point to the true top, and the gap of 2.3 eV is HSE06's by our DFT code. These values leave out spin–orbit coupling, which narrows the ground state's gap by 0.27 eV.", "A carrier is widely spread in the hybrid. In so small a cell its exchange with itself and the size correction then make its level too deep, so that isn't settled. In our tests such acceptors came out 0.15 to 0.35 eV deeper than measured.", "As the Fermi level rises through the gap, the defect's charge goes from 0 to −1. (0/−1) isn't settled, and came out 0.11 eV above the valence-band top and 2.21 eV below the conduction-band bottom. No positive state was found to be stable in the gap (though the crossing (+1/0) lies only 0.10 eV inside the valence band).", "Counting from the valence-band top, the study from r²SCAN+rVV10's energies, in the same gap, has (0/−1) shallow, about 0.081 eV from the valence-band top by a hydrogen-like model.", "At a charge of −1, it has 4 Te at 2.66 Å, where Zn had 4 Te at 2.63 Å. At a charge of 0, with one unpaired electron and 45% of the atoms' spin on seven Te, it has 4 Te at 2.65 to 2.68 Å, where Zn had 4 Te at 2.63 Å.", "At a charge of 0 a carrier has a wide orbital, which in so small a cell gains up to 0.04 eV too much by exchange with itself, so it may be bound that much less.", "Another form of this crystal is 1 meV per atom lower, so this one may be unstable to a distortion that this supercell can't hold."], "on_the_method": {"known_error": "Only two deep acceptors' levels were checked, which were 0.06 and 0.13 eV deeper than measured."}}, "run_times": {"this_property": ["Our DFT code, r²SCAN single point, 2 runs (16 atoms): 14 s (27 k-points) and 42 s (162 k-points) on 4 vCPUs (AMD EPYC).", "Our DFT code, r²SCAN single point with band energies (16 atoms, 27 k-points, bands at 32 k-points): 18 s on 16 vCPUs (AMD EPYC).", "Our DFT code, r²SCAN single point with band energies (16 atoms, 27 k-points, bands at 3 k-points): 12 s on 4 vCPUs (AMD EPYC).", "Our DFT code, HSE06 single point with band energies (16 atoms, 27 k-points, bands at 1 k-point): 2.3 min on 16 vCPUs (Intel Xeon).", "Our DFT code, r²SCAN single point with band energies (16 atoms, 49 k-points, bands at 4 k-points): 15 s on 4 vCPUs (Intel Xeon).", "Our DFT code, r²SCAN DFPT Γ-point phonons, permittivity and Born charges with their ground state (16 atoms, 49 k-points, 200-point k-mesh for the density and further k-points of its own for the field's response): 2.6 min on 16 vCPUs (Intel Xeon).", "pydefect, finite-size charge corrections, 13 runs: 2 to 4 s each on 4 vCPUs (AMD EPYC), summing to 39 s.", "Its runs, timed or not, include those on the perfect crystal, and the semilocal search for the defect's structures."]}}